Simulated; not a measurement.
{"formula": "WS2", "space_group": "P6_3/mmc", "property": "point defect", "of": {"defect": "S vacancy"}, "method": {"name": "r²SCAN+rVV10 supercell at one k-point, searched from several starting structures in PBEsol, corrected for its size, and set against HSE06's band edges, with the energies of the states that are stable or nearly so from a larger supercell of 114 atoms", "program": "VASP 6.6.1, with our DFT code for the band edges and the permittivity, and pydefect 0.10.1 for the correction", "known_error": "Seven anion vacancies' levels were 0.6 eV from measured ones on average; formation energies were 0.5 eV off for Schottky and Frenkel pairs, nearly all in halides, and a like calculation of neutral oxygen vacancies was 0.8 eV off; those tests had no larger supercell."}, "notes": ["Charges from +2 to −2 were calculated, in a supercell of 54 atoms whose images lie 9.5 Å apart. There, at one mean-value k-point, away from Γ, VASP relaxed nine defect structures with PBEsol, and then, with r²SCAN+rVV10, the best at each charge that the defect held. A relaxation stops, often at its first step in the second functional, once it is predicted to gain under 4 meV more in the first or 8 meV in the second, and that gain is counted. One that runs out of steps may have up to 50 meV left. The size correction (after Kumagai and Oba) uses a static permittivity of 5.4 to 13.3 by axis.", "The remaining notes are on the crystal's structure and ground state.", "The gap in r²SCAN+rVV10 is typically 20 to 30% too narrow, by our tests."], "structure": {"cell": {"a": 3.17, "c": 12.492}, "sites": [["W", "2c", "1/3", "2/3", 0.25], ["S", "4f", "1/3", "2/3", 0.6249]], "relaxed_in": "r²SCAN+rVV10", "starting_structure": "a measured one from the Crystallography Open Database"}, "values": {"host_band_gap_eV": 1.58, "stable_charges": [0, -1], "transition_levels": [{"charges": "0/-1", "above_valence_band_eV": 1.16, "below_conduction_band_eV": 0.42}], "formation_energy_with_fermi_level_at_valence_band_top_eV": {"0": 1.87, "-1": 3.03, "-2": 4.8}, "formation_energy_with_fermi_level_in_mid_gap_eV": 1.87, "growth_for_these_energies": {"favours_the_defect": "most", "chemical_potentials_from_elements_at_0_K_eV": {"S": -1.38}, "in_equilibrium_with": ["elemental W"]}, "opposite_growth": {"chemical_potentials_from_elements_at_0_K_eV": {"S": 0.0}, "in_equilibrium_with": ["elemental S"], "adds_to_formation_energy_eV": 1.38}, "unpaired_electrons": {"0": 0, "-1": 1}, "capture_of_a_carrier": {"charge_before": -1, "captures": "hole", "zero_phonon_line_eV": 1.16, "relaxation_energy_eV": 0.1, "mean_phonon_energy_meV": 23, "huang_rhys_factor": 4.2, "classical_barrier_to_nonradiative_capture_eV": 2.91, "emission_peak_if_radiative_eV": 1.06, "emission_width_at_300_K_eV": 0.17}}, "ground_state": {"method": "r²SCAN+rVV10", "program": "our DFT code", "energy_above_hull_meV_per_atom": 0, "magnetic_order": "none"}, "notes_on_the_results": {"notes": ["Aligned by the mean electrostatic potential, HSE06's valence-band top lies 0.23 eV below r²SCAN+rVV10's, and its conduction-band bottom 0.20 eV above r²SCAN+rVV10's, whose gap is 1.15 eV with the supercell's settings. These values leave out spin–orbit coupling, which narrows the ground state's gap by 0.05 eV. Unless it is said below, a deep level stays put while those edges move, so its depth changes by that edge's shift.", "With r²SCAN+rVV10, VASP also relaxed the states that are stable or nearly so in a larger supercell, of 114 atoms whose images lie 13.8 Å apart, and corrected them likewise. That changed their energies by −0.10 eV at 0, −0.15 eV at −1 and −0.19 eV at −2. The results include those changes, while the structures, the relaxation that follows a capture and any other state's energy are the first cell's. Counting from the valence-band top, the first cell alone gave (0/−1) at 1.21 eV.", "At a charge of 0, its 3 nearest W (at first 2.41 Å away) move about 0.05 Å inwards. At a charge of −1, with one unpaired electron and 79% of the atoms' spin on two W, its 3 nearest W (at first 2.41 Å away) move by under 0.05 Å on average.", "At a charge of −1 the defect can capture a hole from the valence-band top, which frees 1.16 eV. The atoms then move, by 1.7 amu^½ Å in mass-weighted distance, and give 0.10 eV to phonons, so the emission peaks at 1.06 eV. By the forces that set off that motion, the phonons' mean energy is 23 meV, and so the Huang–Rhys factor is 4.2. That makes the band 0.11 eV wide at half its height in the cold, and 0.17 eV at 300 K. The two states' parabolas cross 2.9 eV up, which is the classical barrier to capture without light. Any error in HSE06's gap passes into these energies. Stiff modes rule the phonons' mean energy, so the Huang–Rhys factor is a lower bound. In our tests in GaN, this method's emission peaks were 0.15 to 0.9 eV too low."]}, "run_times": {"this_property": ["Our DFT code, r²SCAN single point, 2 runs (6 atoms): 5 s (98 k-points) and 5 s (432 k-points) on 4 vCPUs (AMD EPYC).", "Our DFT code, r²SCAN single point with band energies, 4 runs (6 atoms): from 4 s (98 k-points, bands at 7 k-points) to 5 s (98 k-points, bands at 21 k-points) on 4 vCPUs (AMD EPYC), summing to 18 s.", "Our DFT code, HSE06 single point with band energies (6 atoms, 243 k-points, bands at 4 k-points): 33 s on 16 vCPUs (AMD EPYC).", "Our DFT code, r²SCAN DFPT Γ-point phonons, permittivity and Born charges with their ground state (6 atoms, 243 k-points, 243-point k-mesh for the density and further k-points of its own for the field's response): 18 s on 16 vCPUs (AMD EPYC).", "pydefect, finite-size charge corrections, 12 runs: 2 to 3 s each on 4 vCPUs, summing to 26 s.", "Its runs, timed or not, include those on the perfect crystal, and any on an element, but not those behind its hull of competing phases."]}}